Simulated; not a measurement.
{"formula": "BaCuSeF", "space_group": "P4/nmm", "property": "relaxed structure and ground state", "method": {"name": "rVV10", "program": "VASP 6.6.1", "in_general": "The crystal is relaxed with density functional theory in VASP, a plane-wave PAW code, using rVV10, a nonlocal van der Waals functional, with spin. DFT starts from a learned potential's guess (PET-MAD or PET-OMat) where that lies near the starting structure, and from the starting structure too where the guess goes far. A few collinear magnetic orders are tried wherever a moment survives, and the relaxation keeps the starting symmetry unless such an order lowers it. All this is at 0 K, for perfectly ordered crystals, without zero-point energy, spin–orbit coupling or a Hubbard U. VASP gives the energies, forces and stresses, and our own optimiser moves the atoms and the cell, with the stress corrected for the finite cutoff."}, "structure": {"origin_choice": 2, "cell": {"a": 4.278, "c": 9.167}, "sites": [["Ba", "2c", 0.25, 0.25, 0.3304], ["Cu", "2a", 0.75, 0.25, 0], ["Se", "2c", 0.25, 0.25, 0.8432], ["F", "2b", 0.75, 0.25, 0.5]], "relaxed_in": "rVV10", "starting_structure": "a calculated one from the Materials Project", "before_relaxation": {"space_group": "P4/nmm", "origin_choice": 2, "cell": {"a": 4.264, "c": 9.247}, "sites": [["Ba", "2c", 0.25, 0.25, 0.3276], ["Cu", "2a", 0.75, 0.25, 0], ["Se", "2c", 0.25, 0.25, 0.8488], ["F", "2b", 0.75, 0.25, 0.5]]}}, "values": {"volume_Å3_per_atom": 20.97, "density_g_per_cm3": 5.92, "formation_energy_eV_per_atom": -2.099, "band_gap_eV": 1.26, "least_direct_gap_eV": 1.26, "magnetic_order": "none"}, "notes_on_the_results": {"notes": ["Relaxed BaCuSeF: space group P4/nmm, 8 atoms in the primitive cell, 20.97 Å³ per atom, 5.92 g/cm³", "Neighbours: Ba has 4 F at 2.64 Å and 4 Se at 3.42 Å [BaF₄Se₄ square antiprism]. Cu has 4 Se at 2.58 Å and 4 Cu at 3.02 Å [CuSe₄ tetrahedron]. Se has 4 Cu at 2.58 Å and 4 Ba at 3.42 Å. F has 4 Ba at 2.64 Å. The shortest Ba–Cu distance is 3.71 Å.", "Formation energy: −2.099 eV per atom, from bcc Ba (space group Im-3m), fcc Cu (space group Fm-3m), trigonal Se (space group P3_121) and F₂ molecules.", "Magnetism: no moments survive from a start with parallel spins.", "Band gap (rVV10): 1.26 eV, direct, at Γ."]}, "run_times": {"this_calculation": ["VASP, rVV10 single point, 2 runs (8 atoms): 53 s (32 k-points, spin-polarised, light settings) and 55 s (128 k-points) on 16 vCPUs (Intel Xeon).", "The learned potential PET-OMat, finite-difference Hessian to precondition DFT's relaxation (8 atoms): 10 s on 4 vCPUs (AMD EPYC).", "VASP, rVV10 relaxation (8 atoms, 32 k-points, 3 steps): 85 s on 16 vCPUs (Intel Xeon).", "VASP, rVV10 single point with band energies (8 atoms, 64 k-points, bands at 61 k-points): 80 s on 16 vCPUs (Intel Xeon).", "Together these used 73 vCPU-minutes."]}}